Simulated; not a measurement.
{"formula": "Ca3Co2Si4O14", "space_group": "Cm", "property": "refractive index and optical absorption", "method": {"name": "r²SCAN+U by independent particles, moved to HSE06's gap, without excitons, local fields, phonons or spin–orbit coupling", "program": "dft", "known_error": "We have no test on magnets, and in our tests on 54 other crystals with direct gaps over 1.2 eV, it missed the refractive index measured below the gap by 3% on average."}, "notes": ["In a magnet one shift for all transitions is crude, and those within an ion's own shell, which colour many such crystals, are missing.", "The onsets share the error of HSE06's gap. In our tests on 44 magnetic insulators of 3d metals, HSE06 missed the measured gap, mostly an edge of absorption, by 0.7 eV on average, and was usually too wide.", "Coordinates of k are in the reciprocal axes of the conventional cell.", "The remaining notes are on the crystal's structure and ground state.", "In our tests on oxides, the gap in r²SCAN with a U missed measured ones by 0.5 eV on average, and was about as often too wide as too narrow.", "r²SCAN+U can choose the wrong magnetic order, or give one to a crystal that really has none."], "structure": {"cell": {"a": 11.139, "b": 10.932, "c": 5.07, "beta": 91.44}, "sites": [["Ca", "2a", 0, 0, 0], ["Ca", "4b", 0.1466, 0.3336, 0.9909], ["Co", "4b", 0.3988, 0.2514, 0.4978], ["Si", "2a", 0.5244, 0, 0.4621], ["Si", "2a", 0.7985, 0, 0.4302], ["Si", "4b", 0.1442, 0.1414, 0.5393], ["O", "2a", 0.1556, 0, 0.6465], ["O", "2a", 0.5484, 0, 0.7717], ["O", "2a", 0.6579, 0, 0.3141], ["O", "2a", 0.8147, 0, 0.7412], ["O", "4b", 0.0292, 0.1932, 0.7087], ["O", "4b", 0.1238, 0.1521, 0.2301], ["O", "4b", 0.2558, 0.2215, 0.6645], ["O", "4b", 0.353, 0.3813, 0.2746], ["O", "4b", 0.4645, 0.1217, 0.33]], "relaxed_in": "r²SCAN+U (U = 2.3 eV on Co)", "starting_structure": "a calculated one from the Materials Project"}, "values": {"refractive_index_at_long_wavelengths": 1.71, "electronic_permittivity": 2.92, "refractive_index_at_589_nm": 1.75, "refractive_index_at_589_nm_by_polarisation": {"at 12° from c": 1.7, "at 11° from a": 1.77, "along b": 1.78}, "birefringence_at_long_wavelengths": 0.061, "birefringence_at_589_nm": 0.078, "abbe_number": 21, "onset_of_direct_absorption_at_1_per_μm_eV": 3.39, "onset_above_band_gap_eV": 0.05, "onset_of_direct_absorption_at_10_per_μm_eV": 4.07, "direct_absorption_at_589_nm_per_μm": 0, "efficiency_of_an_ideal_solar_cell_0.5_μm_thick_by_direct_absorption_percent": 1.7}, "ground_state": {"method": "r²SCAN+U", "program": "dft", "energy_above_hull_meV_per_atom": 81, "magnetic_order": "antiferromagnetic"}, "notes_on_the_results": {"notes": ["Every transition is moved up by 1.39 eV, which makes the least direct gap 3.38 eV, as in HSE06. The band gap in HSE06 is 3.34 eV, and without phonons nothing is absorbed between the two.", "The transition across r²SCAN+U's least direct gap, at the zone-boundary point k = (0, 0, 0.5), is forbidden or nearly so: its Kane energy 2|p|²/m is under 0.01 eV. No transition at that point up to 3.0 eV higher has a mean Kane energy of 1 eV.", "Some polarisation reaches 1 per μm at 3.38 eV, and at 3.53 eV all of them do, a spread of 0.16 eV. The first polarisation lies at 21° from a and the last at 23° from c, 89° apart.", "Up to 10 eV, the mean ε₂, smoothed by 0.1 eV, has a peak of 1.2 at 4.7 eV."]}, "run_times": {"this_property": ["HSE06 single point with band energies (23 atoms, 30 k-points, bands at 4 k-points, spin-polarised): 84 s on 16 vCPUs (AMD EPYC).", "r²SCAN+U single point with independent-particle optics (23 atoms, 128 k-points, 175 bands, k·p interpolation between the k-points, spin-polarised): 1.9 min on 16 vCPUs (AMD EPYC).", "r²SCAN+U single point with independent-particle optics (23 atoms, 128 k-points, 1 k-point for the optics, 58 empty bands, spin-polarised): 2.6 min on 16 vCPUs (AMD EPYC).", "Together these used 95 vCPU-minutes."]}}